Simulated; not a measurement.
{"formula": "La6YMg5", "space_group": "Cmmm", "property": "plasma frequency and Fermi velocity", "method": {"name": "r²SCAN", "program": "The DFT code and BoltzTraP2 26.3.1", "known_error": "In our tests on 28 metals, its plasma frequencies missed the measured ones by 13% in the median and were mostly too high, most of all in the magnets Fe and FeSn, at 1.7 and 2.6 times the measured."}, "notes": ["BoltzTraP2 interpolated the bands from 672 irreducible k-points. The sums over the Fermi surface are at 300 K, without spin–orbit coupling. The plasma frequency is Drude's, unscreened. All electrons are taken to have one mean free path λ, which isn't calculated. Correlations that make electrons heavier are left out."], "structure": {"cell": {"a": 5.662, "b": 17.125, "c": 7.971}, "sites": [["La", "4k", 0, 0, 0.2656], ["La", "8n", 0, 0.3291, 0.2541], ["Y", "2b", 0.5, 0, 0], ["Mg", "2c", 0.5, 0, 0.5], ["Mg", "4i", 0, 0.1583, 0], ["Mg", "4j", 0, 0.1667, 0.5]], "relaxed_in": "r²SCAN", "starting_structure": "a calculated one from the Alexandria database"}, "values": {"plasma_frequency_eV": 2.26, "rms_fermi_velocity_1e5_m_per_s": 2.5, "resistivity_times_mean_free_path_1e-16_ohm_m2": 25.6, "lowest_plasma_frequency_eV": 2.14, "highest_plasma_frequency_eV": 2.38, "resistivity_times_mean_free_path_along_best_axis_1e-16_ohm_m2": 22.3, "resistivity_times_mean_free_path_along_worst_axis_1e-16_ohm_m2": 27.8}, "ground_state": {"method": "r²SCAN", "program": "dft", "energy_above_hull_meV_per_atom": 35, "magnetic_order": "none"}, "notes_on_the_results": {"notes": ["The plasma frequency is 2.38 eV along a, 2.25 along c and 2.14 along b, with a root mean square of 2.26. On their own k-mesh, these sums have 1.01 states per eV and atom at the Fermi level.", "The resistivity times λ is 22.3 × 10⁻¹⁶ Ω m² along a, 27.4 along c and 27.8 along b, with a harmonic mean of 25.6."]}, "run_times": {"this_property": ["r²SCAN single point with band energies, 7 runs (12 atoms, 144 k-points): from 14 s (bands at 45 k-points) to 40 s (bands at 672 k-points) on 16 vCPUs (AMD EPYC), summing to 3.2 min.", "BoltzTraP2, band interpolation and Boltzmann transport, 4 runs (12 atoms, 11 bands): from 3 s (45 irreducible k-points) to 5 s (672 irreducible k-points) on 4 vCPUs (AMD EPYC), summing to 14 s.", "Together these used 52 vCPU-minutes."]}}